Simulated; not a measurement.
{"formula": "Sr3IrGa3", "space_group": "C2/m", "property": "Bader charges", "method": {"name": "r²SCAN, with Bader's analysis of the density", "program": "our DFT code", "known_error": "In our tests on over 100 crystals, our DFT code's and VASP's mean charges of an element differed by 0.01 e in the median, and by about 0.3 e at most, in perchlorates, where our DFT code's match a calculation with all the electrons."}, "notes": ["Sites are numbered by element in the order of the structure's list, and are given only where an element's atoms differ by 0.05 e or more.", "A Bader charge is not an oxidation state: in a salt it's usually smaller, and in an alloy it also counts how the atoms share the space.", "Our own script averages the atoms' charges, and gives any maximum of the density on a bond between two like atoms of a non-metal or metalloid to those atoms.", "Electrons between the atoms, as in an electride, count as an atom's unless the density has a maximum there.", "The values leave out spin–orbit coupling."], "values": {"mean_charges_e": {"Sr": 1.3, "Ir": -1.65, "Ga": -0.75}, "charges_of_unlike_sites_e": {"Sr1": 1.34, "Sr2": 1.27, "Sr3": 1.29, "Ga1": 0.0, "Ga2": -1.29, "Ga3": -0.97}, "mean_basin_volumes_Å3": {"Sr": 21.8, "Ir": 31.1, "Ga": 31.1}}, "structure": {"cell": {"a": 11.896, "b": 4.406, "c": 15.391, "beta": 109.84}, "sites": [["Sr", "4i", 0.0163, 0, 0.3878], ["Sr", "4i", 0.1092, 0, 0.9207], ["Sr", "4i", 0.246, 0, 0.2381], ["Ir", "4i", 0.2711, 0, 0.6109], ["Ga", "4i", 0.3136, 0, 0.4594], ["Ga", "4i", 0.4023, 0, 0.9222], ["Ga", "4i", 0.4501, 0, 0.7595]], "relaxed_in": "r²SCAN", "starting_structure": "a calculated one from the Alexandria database"}, "ground_state": {"method": "r²SCAN", "program": "our DFT code", "energy_above_hull_meV_per_atom": 40, "magnetic_order": "none"}, "run_times": {"this_property": ["Our DFT code, r²SCAN single point with Bader charges (14 atoms, 288 k-points): 24 s on 16 vCPUs (AMD EPYC)."]}}